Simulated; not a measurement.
{"material": "A monolayer of SnSe, of SnS's type, at −2% biaxial strain", "series": ["A monolayer of SnSe: the biaxial strain changes"], "method": "Plane-wave PAW DFT in VASP, with static nuclei and a dipole correction, for a free-standing layer. It's relaxed in r²SCAN+rVV10 at 500 eV and 10×10 k-points, and everything is relaxed again in each of r²SCAN, PBEsol and LDA. The strain is from each method's own relaxed lattice (positive is tensile), and is held. No larger cell was tried, so an antipolar or other form could lie lower. HSE06 gives single points on the r²SCAN+rVV10 structures, at 350 eV and 8×8 k-points. Levels are generalised Kohn–Sham ones, on the mesh and the lines of symmetry, or for HSE06 on its mesh and at the main method's edges and valleys. Spin–orbit coupling is left out unless it's named, and starts with spin were tried in r²SCAN+rVV10. The layer's type of structure is assumed, and it may never have been made in that form. The polar form is tested by shaking it and relaxing it again without symmetry, in one cell. A reversal is the same in every cell, on the polar form's lattice. Its path is a climbing-image elastic band without symmetry, by way of the lowest of several forms that lie midway between the polarities. Any other of those that lies under that band's top gets a band too, and the lowest top, to within 1%, is the barrier. It's tested for a lower way beside it, by its curvatures or, if it's a midway form, by a shake. HSE06's barrier is only the highest of its energies at the summits and wells of r²SCAN+rVV10's path, and not its own saddle's. Real layers switch by nuclei and moving walls, so the barrier gives no coercive field or Curie temperature. The FFT grids are set by hand, so that compared runs share them, and VASP warns wherever one is under its accurate size.", "definitions": "The layer has two puckered planes, in a rectangular cell of 4 atoms. Its polar shift is the metals' along x (armchair), against the chalcogens that they face across the layer. The polarisation is the dipole per area, from Berry phases on the straight way from no shift, and the effective charge is a metal's share of that dipole over the shift. The barrier is the top of the path over the polar form, with that form's lattice held.", "known_errors": ["Against measurements, r²SCAN+rVV10's mean absolute error, as a share of their mean, is 0.4% for lattice constants (16 values; 8% in changes between like cases, with 15 of 16 the right way; mark met); 21% for polar displacements in the types of NbOI₂ and CuInP₂S₆ (8 values, mostly too low; 33% in changes between like cases, with 5 of 5 the right way; mark missed); 5% for the metals' pairing in NbOI₂'s type (3 values, mostly too high; 16% in changes between like cases, with 3 of 3 the right way; mark met); and it's right on whether one cell is polar, antipolar or centred for 17 of 17 compounds (mark met). The marks are our own, and were set beforehand. Nearly all those measurements are of bulk crystals, and some at room temperature. They don't include the lattices of SnS, SnSe, GeS or GeSe, on which the methods differ far more.", "Polarisations and barriers weren't checked against measurements. In an early sample of these monolayers, r²SCAN+rVV10's barriers differ from the RPA's by 4.6% (4 cases, mostly above, and 8% at worst). A barrier depends steeply on the lattice. Repeats with other shakes and four times the search found no lower form, and moved the relaxed barriers by up to 0.2 meV a cell in SnS, GeSe and In₂Se₃, and 2.5 meV (0.9%) in CuInP₂S₆.", "In an early sample, Quantum ESPRESSO differs from VASP by 0.1% (2 cases, mostly below, and 0.8% at worst) in the polarisation, and 3.0% (2 cases, and 47% at worst) in the barrier. Each such percentage is the sum of the differences' sizes over the sum of the values'. A later case can differ by more than the sample's worst.", "Band edges and gaps weren't checked against measurements. These methods' gaps, HSE06's included, are usually under a free layer's quasiparticle gap."], "doubts": ["Some of these results are doubtful; see the notes after them."], "verdict": {"r²SCAN+rVV10": "The polar form is a local minimum.", "r²SCAN": "The polar form is a local minimum.", "PBEsol": "It has no polar well of 0.1 meV a cell or more.", "LDA": "It has no polar well of 0.1 meV a cell or more.", "methods_agree_on_whether_it_has_a_stable_polar_form": "no"}, "form_relaxed_from_a_polar_start": {"r²SCAN+rVV10": {"lattice_A": [4.392, 4.092], "thickness_A": 3.03, "polar_shift_A": 0.301}, "r²SCAN": {"lattice_A": [4.516, 4.075], "thickness_A": 2.99, "polar_shift_A": 0.376}, "PBEsol": {"lattice_A": [4.152, 4.152], "thickness_A": 2.74, "polar_shift_A": -0.001}, "LDA": {"lattice_A": [4.113, 4.114], "thickness_A": 2.76, "polar_shift_A": -0.001}, "r²SCAN+rVV10_bonds_A": ["Sn: 1 Se at 2.70, 2 Se at 2.81, 2 Se at 3.25"], "tension_along_x_and_y_N_per_m": {"r²SCAN+rVV10": [-0.8, -1.24], "r²SCAN": [-0.74, -1.23], "PBEsol": [-1.9, -1.9], "LDA": [-2.01, -2.01]}, "polarisation_pC_per_m": {"r²SCAN+rVV10": 279.0, "r²SCAN": 331.0, "HSE06": 278.0}, "effective_charge_e": {"r²SCAN+rVV10": 5.2, "r²SCAN": 5.1, "HSE06": 5.2}, "gap_eV": {"r²SCAN+rVV10": 1.217, "r²SCAN": 1.24, "PBEsol": 0.537, "PBEsol with spin–orbit coupling": 0.499, "LDA": 0.538, "HSE06": 1.438}, "valence_and_conduction_edges_against_the_vacuum_above_eV": {"r²SCAN+rVV10": [-4.469, -3.252], "r²SCAN": [-4.524, -3.284], "PBEsol": [-3.919, -3.382], "PBEsol with spin–orbit coupling": [-3.919, -3.42], "LDA": [-4.061, -3.523], "HSE06": [-4.56, -3.122]}, "their_places": {"r²SCAN+rVV10": ["0.78 of the way from Γ to X", "0.80 of the way from Γ to Y"], "PBEsol with spin–orbit coupling": ["0.84 of the way from Γ to Y", "0.84 of the way from Γ to X"], "HSE06": ["0.78 of the way from Γ to X", "0.80 of the way from Γ to Y"]}}, "other_forms'_energies_on_that_lattice_meV_per_cell": {"with no polar shift": {"r²SCAN+rVV10": 39.1, "r²SCAN": 93.06, "PBEsol": 0.0, "LDA": 0.0, "HSE06": 33.34}, "with the shift turned along y": {"r²SCAN+rVV10": "relaxes to no shift", "r²SCAN": 92.6}, "with the cell's two metals shifted opposite ways": {"r²SCAN+rVV10": 38.7, "r²SCAN": 69.44, "PBEsol": "relaxes to no shift", "LDA": "relaxes to no shift"}, "relaxed from a start with the two planes slid opposite ways, and the metals close together between the chalcogens": {"r²SCAN+rVV10": 234.88, "r²SCAN": 195.56, "PBEsol": 307.39, "LDA": 317.38}}, "reversal_with_the_lattice_held": {"barrier_meV_per_cell": {"r²SCAN+rVV10": 38.7, "r²SCAN": 77.76, "HSE06": 33.16}, "methods_agree_that_the_top_is_above_the_polar_form": "yes", "route": {"r²SCAN+rVV10": "By the form with the cell's two metals shifted opposite ways, which is its top to within 0.5 meV.", "r²SCAN": "By the form with the cell's two metals shifted opposite ways, with a top on each side of that."}, "r²SCAN+rVV10_path": {"note": "The second half is the first one's image.", "distance_over_all_atoms_A": [0.0, 0.08, 0.15, 0.23, 0.31, 0.39], "energy_meV_per_cell": [0.0, 2.2, 9.7, 24.2, 35.0, 38.7], "polar_shift_A": [0.3, 0.26, 0.21, 0.15, 0.08, 0.0], "bonds_at_the_top_A": ["Sn: 1 Se at 2.68, 2 Se at 2.93, 2 Se at 3.09"], "largest_force_left_at_the_top_eV_per_A": 0.002}}, "r²SCAN+rVV10_structure_relaxed_from_a_polar_start": {"cell_A": [[4.3917, 0.0, 0.0], [0.0, 4.0923, 0.0], [0.0, 0.0, 17.0]], "fractional_positions": {"Sn": "0.0796 0.0000 0.5890; 0.5796 0.5000 0.4110", "Se": "0.5111 0.5000 0.5687; 0.0111 0.0000 0.4313"}}, "notes_on_the_results": {"doubts": ["In PBEsol and LDA the form with slid planes has little or no gap, so its energy depends more on the k-mesh."]}, "run_times": ["r²SCAN+rVV10 relaxation in VASP, 9 runs (4 atoms): 336 to 826 s each on 16 vCPUs (AMD EPYC, Intel Xeon).", "r²SCAN+rVV10 single point and bands in VASP (4 atoms): 89 s on 32 vCPUs (AMD EPYC).", "r²SCAN+rVV10 elastic band in VASP (4 atoms): 1,492 s on 32 vCPUs (AMD EPYC).", "r²SCAN+rVV10 Berry phases in VASP (4 atoms): 345 s on 32 vCPUs (AMD EPYC).", "r²SCAN relaxation in VASP, 8 runs (4 atoms): 253 to 863 s each on 16 vCPUs (AMD EPYC, Intel Xeon).", "r²SCAN single point and bands in VASP (4 atoms): 114 s on 32 vCPUs (AMD EPYC).", "r²SCAN elastic band in VASP (4 atoms): 1,162 s on 32 vCPUs (Intel Xeon).", "r²SCAN Berry phases in VASP (4 atoms): 384 s on 32 vCPUs (AMD EPYC).", "PBEsol relaxation in VASP, 5 runs (4 atoms): 61 to 411 s each on 8 vCPUs (AMD EPYC, Intel Xeon).", "PBEsol single point and bands in VASP (4 atoms): 43 s on 16 vCPUs (AMD EPYC).", "PBEsol single point and bands with spin–orbit coupling in VASP (4 atoms): 261 s on 32 vCPUs (AMD EPYC).", "PBEsol relaxation in VASP (4 atoms): 300 s on 16 vCPUs (AMD EPYC).", "LDA relaxation in VASP, 5 runs (4 atoms): 27 to 431 s each on 8 vCPUs (AMD EPYC, Intel Xeon).", "LDA single point and bands in VASP (4 atoms): 63 s on 16 vCPUs (AMD EPYC).", "LDA relaxation in VASP (4 atoms): 191 s on 16 vCPUs (Intel Xeon).", "HSE06 single point in VASP, 3 runs (4 atoms): 630 to 770 s each on 32 vCPUs (AMD EPYC, Intel Xeon).", "r²SCAN+rVV10 single points with spin in VASP, 2 runs (4 atoms): 280 to 451 s each on 16 vCPUs (AMD EPYC, Intel Xeon).", "HSE06 Berry phases in VASP (4 atoms): 1,121 s on 16 vCPUs (AMD EPYC)."]}